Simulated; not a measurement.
{"formula": "ZrBe2", "space_group": "P6/mmm", "property": "optical response and colour of a metal", "method": {"name": "r²SCAN", "program": "dft", "known_error": "In our tests on 21 metals, its reflectance near 633 nm missed the measured one by 4 percentage points in the median, but by 19 to 28 in copper, TiN and AuAl₂, and in an earlier test by 38 in VN."}, "notes": ["The spectrum is that of independent particles, without local fields or spin–orbit coupling. The free electrons' damping isn't calculated, but taken as 0.1 eV. The transitions between bands are smeared by 0.1 eV, and their lifetimes, which would smooth peaks and dips, are left out.", "A reflectance is a flat surface's at normal incidence, and the colour is that of its mirror reflection in daylight. They and ε are means over polarisations. The film is free-standing and has that mean ε, and the sunlight is AM1.5G. The sphere is far smaller than the wavelength, and a value for a range is a mean over photon energy.", "The lowest plasmon is taken as the first energy at which ε₁ rises through zero with an ε₂ under 2, or under 5 if that zero is sharp. The strongest peak of energy loss can lie far higher."], "caution": "The crystal's structure or ground state is in some doubt; see the notes after the results.", "structure": {"cell": {"a": 3.816, "c": 3.247}, "sites": [["Zr", "1a", 0, 0, 0], ["Be", "2d", "1/3", "2/3", 0.5]], "relaxed_in": "r²SCAN", "starting_structure": "a calculated one from the Materials Project"}, "values": {"unscreened_plasma_energy_of_free_electrons_eV": 4.94, "least_unscreened_plasma_energy_over_polarisations_eV": 4.39, "polarisation_of_plasmon_and_onset": "along c", "lowest_plasmon_eV": 5.84, "interband_onset_eV": null, "reflectance_percent": {"450 nm": 36, "550 nm": 47, "633 nm": 59, "650 nm": 60}, "permittivity_at_633_nm": {"ε1": -6.6, "ε2": 12}, "interband_ε2": {"0.5 eV": 16, "0.75 eV": 21, "1 eV": 36, "1.25 eV": 32, "1.5 eV": 19, "2 eV": 11, "3 eV": 7.2, "5 eV": 11}, "plasmonic_quality_−ε1/ε2_at_633_nm": 0.56, "colour_CIELAB": {"L*": 75, "a*": 7, "b*": 14, "C*": 16}, "sunlight_absorbed_by_an_opaque_piece_percent": 42, "daylight_through_a_10_nm_film_percent": 43, "width_of_hyperbolic_range_eV": 0.0, "absorption_of_a_small_sphere_in_water_um2_per_um3": {"400 to 700 nm": 25, "700 to 1350 nm": 5.7}, "mean_interband_ε2_from_800_to_2500_nm": 26}, "ground_state": {"method": "r²SCAN", "program": "dft", "energy_above_hull_meV_per_atom": 23, "magnetic_order": "none"}, "notes_on_the_results": {"notes": ["The free electrons' plasma energy is 4.94 eV (4.4 across c and 5.9 along c). The plasmon is given for light polarised along c, where the crystal conducts best. That polarisation's ε₁ first rises through zero at 1.13 eV, but with an ε₂ of 29 that is too damped to count as a plasmon. The lowest zero that is sharp, or has little loss, is the plasmon at 5.84 eV. By axis, the lowest plasmons are: none under 8 eV (a zero at 0.76 eV is too damped) across c and 5.84 eV (a zero at 1.13 eV is too damped) along c.", "Up to 8 eV, the mean ε₂ of the transitions between bands has local peaks of 38 at 1.1 eV, 12 at 5.2 eV and 8.8 at 6.8 eV. For light polarised along c, the ε₂ of the transitions between bands is already over 1 at 0.3 eV, the lowest energy that is looked at, so no onset is given. A clear window, in which it stays under 1 just above the plasmon, is looked for only where the plasmon lies under 5 eV.", "At 633 nm, depending on the polarisation, it reflects 57% across c and 63% along c, a contrast of 7 points by the unrounded values.", "Between 0.5 and 5 eV, a small sphere of it in water absorbs with its most prominent peak at 3.73 eV, where its cross-section for each volume is 36 μm² per μm³ and ε is −1.1 + 5.7i for the polarisation that absorbs most. The sphere's plasmon needs ε₁ near −3.5 and a small ε₂.", "From 2.45 eV to 3.89 eV, ε₁ is negative for one polarisation and positive for another, and that is the widest of several such stretches. But to count as hyperbolic it has to be larger in size than ε₂ in both, and no such range is 0.05 eV wide. Within that stretch it comes nearest at 3.32 eV, where ε is 3.8 + 6.0i across c and −3.4 + 7.9i along c.", "The remaining notes are on the crystal's structure and ground state.", "Learned potentials relaxed some other structures of this formula and put them higher, and DFT didn't calculate them, so one may still be lower."]}, "run_times": {"this_property": ["r²SCAN single point with independent-particle optics (3 atoms, 1,872 k-points, 19 empty bands): 2.2 min on 4 vCPUs (AMD EPYC)."]}}